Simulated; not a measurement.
{"formula": "Sr6GaN5", "space_group": "P6_3/mcm", "property": "vacancy", "of": {"defect": "Ga vacancy", "charge": 0}, "method": {"name": "r²SCAN supercell, relaxed in a fixed cell", "program": "dft", "known_error": "In 25 pure metals the vacancy's energy was 0.3 eV from the measured one on average and up to 1.1 eV off, and five vacancies other than O's in compounds with a gap were 0.2 to 1.1 eV too low; no alloy or metallic compound was checked, and of magnetic compounds only two oxides, whose O vacancies were 0.3 and 0.9 eV too high."}, "notes": ["Only the neutral defect was calculated, though in a crystal with a gap a charged one may cost less."], "structure": {"cell": {"a": 6.671, "c": 12.989}, "sites": [["Sr", "12k", 0.4077, 0, 0.1241], ["Ga", "2a", 0, 0, 0.25], ["N", "4d", "1/3", "2/3", 0], ["N", "6g", 0.7161, 0, 0.25]], "relaxed_in": "r²SCAN", "starting_structure": "a measured one from the Crystallography Open Database"}, "values": {"formation_energy_with_its_atom_put_in_its_element_eV": null, "element_as": null, "change_of_net_moment_muB": null}, "ground_state": {"method": "r²SCAN", "program": "dft", "energy_above_hull_meV_per_atom": 0, "magnetic_order": "none"}, "notes_on_the_results": {"notes": ["Its energy isn't settled. The electrons or holes that it frees crowd the bands of so small a supercell, which can make its energy far too high. In a supercell of 72 atoms that repeats every 11.6 Å, the calculation gave 3.20 eV for the vacancy, against α-Ga (space group Cmce). That is after 1.21 eV was taken off, by an estimate, for electrons or holes that crowd the bands. A lone vacancy's energy in this crystal may be very different, so nothing here counts as a value. A learned potential (PET-OMat) gave DFT its first guess. Two further starting structures for DFT had a new bond between two of the vacancy's anions, or one anion moved into the empty site. One of the second kind gave the lowest form.", "The remaining notes are on the crystal's structure and ground state.", "At its size, the gap in r²SCAN is typically 20 to 40% too narrow, by our tests, and can be under half the real one."]}, "run_times": {"this_property": ["The learned potential PET-OMat, relaxations of a supercell with a vacancy (71 atoms, 1 defect position): 36 s on 16 vCPUs (AMD EPYC).", "r²SCAN relaxation in a fixed cell, 10 runs (2×2×2 k-mesh): from 22 s (71 atoms, 6 steps) to 2.2 min (71 atoms, spin-polarised, 8 steps) on 16 vCPUs (AMD EPYC), summing to 12 min.", "r²SCAN single point, 11 runs (71 atoms): from 27 s (2×2×2 k-mesh, spin-polarised) to 6.0 min (48 k-points, spin-polarised) on 16 vCPUs (AMD EPYC), summing to 17 min.", "r²SCAN single point, 2 runs (24 atoms): 15 s (24 k-points) and 29 s (144 k-points) on 4 vCPUs (AMD EPYC).", "Together these used 7.7 vCPU-hours.", "Its runs, timed or not, include those on the perfect crystal, but not any shared ones behind its element's energy."]}}